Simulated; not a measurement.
{"material": "amorphous Be₂Nb₂O₇ on Si", "family": "amorphous insulators on silicon, germanium and other cubic channels", "design": {"channel": "Si", "host": "Nb", "guest": "Be", "share": 0.5, "nitrogen": 0}, "what": "one cell of amorphous Be₂Nb₂O₇", "formula": "Be20Nb20O70", "method": "Quenched from the melt with the learned potential PET-MAD, which also gave the vibrations, and relaxed with its cell in r²SCAN (our DFT code). The gap with vibrations is from one snapshot, so its difference from the gap at rest is noisy. A gap is at Γ. It passes over one filled level for every 20 anions, and up to as many empty ones that are spread over fewer than ten atoms. The number of empty levels that are passed over is 1 in r²SCAN, 1 in HSE06, and in dielectric-dependent PBE0 1 at rest and 3 in the snapshot. So those four gaps may not all end on the same level. With 1 empty level passed over in each, and the same filled ones, the gaps would be 3.79, 4.87, 6.27 and 5.89 eV. Our DFT code is version 0.2.0, and VASP is version 6.6.1, in our patched build r10. PET-MAD gives forces in two ways, as the gradient of its energy and by a quicker direct prediction, which needn't agree with it. This cell was quenched with the gradient, and the glasses in the method's own check against measurements with the direct forces. The optical permittivity is from r²SCAN in VASP.", "check_against_measurements": {"summary": "This method failed its check, against internal photoemission from one group on 12 channels and photoemission from seven groups on silicon. Between channels, a change in the insulator's conduction edge over the channel's valence edge was 0.68 eV off (root mean square), where 0.5 was allowed and predicting no change gives 0.70. A change of insulator was 0.69 eV off for electrons, against 0.64, and 0.87 for holes, against 0.92. Without silica, both were about twice as far off as predicting no change. Against internal photoemission, the conduction edges of insulators other than silica lay 0.5 eV too low on silicon, on average, and 0.5 eV too high on germanium. Barriers for holes were 0.7 eV too high on average, and Al₂O₃'s and HfO₂'s on silicon 0.9 to 2.3 eV too high. Nine of the alloy channels weren't compared, SiGe among them. The channel's gap, which the barrier for electrons subtracts, is unchecked, as are the density, the permittivity and the bonds.", "properties": {}}, "caveats": ["By our own rule, a cell is partly crystallised if its cations' strongest Bragg peak is over half a perfect crystal's. Glassy ones have 0.15 to 0.4 of it, and some lie between.", "The hybrid's gaps of these glasses can miss those of real films by about 2 eV either way. Silica's is 9.9 eV against a measured 8.9 (Afanas'ev and Stesmans, 2000)."], "quench_ps": 13.8, "partly_crystallised": false, "density_g_cm3": 3.116, "optical_permittivity_zz": 3.153, "gap_ev": {"r2scan": 3.785, "hse06": 4.868, "dielectric_dependent_pbe0": 6.273, "dielectric_dependent_pbe0_with_vibrations": 6.191}, "cations": {"Be": {"anions_around": 3.35, "median_bond_angstrom": 1.579}, "Nb": {"anions_around": 5.2, "median_bond_angstrom": 1.939}}, "largest_force_left_ev_angstrom": 0.044, "structure_from_learned_potential": {"lattice_angstrom": [[11.972, 0.0, 0.0], [0.0, 11.972, 0.0], [0.0, 0.0, 11.972]], "sites_fractional": [["O", 0.7578, 0.7122, 0.673], ["O", 0.5675, 0.561, 0.3521], ["O", 0.8396, 0.8217, 0.4923], ["O", 0.4124, 0.7361, 0.3919], ["O", 0.3135, 0.0162, 0.7249], ["Be", 0.2889, 0.4686, 0.603], ["O", 0.5468, 0.5937, 0.7239], ["O", 0.4408, 0.989, 0.3784], ["O", 0.6009, 0.1988, 0.2472], ["Nb", 0.079, 0.9404, 0.2196], ["O", 0.5868, 0.3222, 0.815], ["Be", 0.2207, 0.8047, 0.5644], ["O", 0.2146, 0.9667, 0.2948], ["O", 0.7841, 0.3195, 0.9359], ["Be", 0.5854, 0.3332, 0.2397], ["O", 0.8216, 0.5302, 0.739], ["Be", 0.6315, 0.0099, 0.6655], ["Nb", 0.6747, 0.1289, 0.1118], ["Be", 0.2366, 0.2218, 0.975], ["Nb", 0.1695, 0.6, 0.2723], ["Be", 0.9628, 0.7103, 0.194], ["O", 0.5209, 0.4901, 0.5329], ["O", 0.272, 0.2654, 0.3437], ["Be", 0.51, 0.9193, 0.128], ["O", 0.918, 0.8697, 0.6959], ["O", 0.5137, 0.9819, 0.6031], ["O", 0.6256, 0.9639, 0.797], ["O", 0.8683, 0.4659, 0.1971], ["O", 0.9724, 0.8257, 0.1333], ["O", 0.6986, 0.9838, 0.3861], ["O", 0.0056, 0.0706, 0.2051], ["Be", 0.1598, 0.3524, 0.6242], ["O", 0.6878, 0.3365, 0.5568], ["O", 0.1533, 0.4872, 0.6509], ["O", 0.6892, 0.3847, 0.3234], ["O", 0.8139, 0.174, 0.157], ["Nb", 0.9369, 0.9526, 0.8176], ["Nb", 0.681, 0.6265, 0.7844], ["Nb", 0.1893, 0.9604, 0.9276], ["O", 0.0904, 0.0289, 0.8044], ["Nb", 0.0008, 0.4413, 0.1268], ["O", 0.2876, 0.3134, 0.8918], ["O", 0.3387, 0.1508, 0.5241], ["O", 0.2705, 0.2544, 0.1005], ["O", 0.4399, 0.191, 0.7872], ["Nb", 0.6617, 0.8975, 0.9238], ["O", 0.0378, 0.882, 0.9294], ["Be", 0.3498, 0.1019, 0.812], ["Nb", 0.3692, 0.0123, 0.5799], ["O", 0.257, 0.3566, 0.5432], ["O", 0.4562, 0.3602, 0.227], ["O", 0.17, 0.9495, 0.0799], ["O", 0.5348, 0.8877, 0.0078], ["Nb", 0.9626, 0.7453, 0.4339], ["Be", 0.7489, 0.4245, 0.217], ["O", 0.7059, 0.5107, 0.908], ["Nb", 0.1013, 0.6376, 0.6477], ["Nb", 0.0361, 0.1959, 0.8008], ["Be", 0.6444, 0.2168, 0.5699], ["O", 0.1611, 0.4459, 0.189], ["O", 0.1077, 0.7587, 0.526], ["O", 0.3803, 0.4457, 0.7089], ["Nb", 0.6651, 0.4574, 0.4656], ["Nb", 0.3039, 0.3438, 0.2191], ["O", 0.2229, 0.745, 0.2675], ["Nb", 0.627, 0.3766, 0.9729], ["O", 0.0204, 0.8691, 0.3519], ["O", 0.9544, 0.639, 0.5846], ["O", 0.6578, 0.3975, 0.1278], ["Nb", 0.4294, 0.5837, 0.4116], ["Be", 0.4586, 0.5352, 0.6407], ["O", 0.1198, 0.2456, 0.682], ["O", 0.0452, 0.6134, 0.1624], ["Be", 0.1996, 0.7517, 0.7965], ["O", 0.3482, 0.5767, 0.5563], ["O", 0.727, 0.9391, 0.6074], ["O", 0.9456, 0.3328, 0.7798], ["Be", 0.2923, 0.257, 0.4722], ["Be", 0.9436, 0.8489, 0.0104], ["Nb", 0.34, 0.8702, 0.3254], ["Be", 0.8032, 0.8343, 0.6302], ["Be", 0.57, 0.2035, 0.7624], ["Be", 0.75, 0.9232, 0.4852], ["O", 0.4122, 0.8696, 0.194], ["O", 0.5846, 0.008, 0.1848], ["O", 0.9992, 0.2905, 0.1412], ["O", 0.5825, 0.1708, 0.4658], ["Be", 0.8313, 0.6042, 0.6205], ["O", 0.2822, 0.094, 0.9251], ["O", 0.2368, 0.741, 0.6749], ["Nb", 0.8612, 0.4294, 0.8634], ["O", 0.9661, 0.4758, 0.9737], ["O", 0.6392, 0.146, 0.6756], ["O", 0.2904, 0.891, 0.504], ["O", 0.101, 0.217, 0.9344], ["Be", 0.941, 0.178, 0.1678], ["O", 0.8964, 0.1039, 0.8008], ["O", 0.0853, 0.5952, 0.3937], ["O", 0.77, 0.554, 0.5141], ["O", 0.4787, 0.4331, 0.9558], ["Nb", 0.5775, 0.0709, 0.3533], ["O", 0.6651, 0.7363, 0.8893], ["O", 0.8414, 0.8722, 0.9275], ["Nb", 0.4173, 0.3527, 0.8289], ["O", 0.5954, 0.2202, 0.013], ["O", 0.721, 0.0191, 0.0111], ["O", 0.3162, 0.5229, 0.312], ["O", 0.0895, 0.6762, 0.7948], ["O", 0.253, 0.8316, 0.8807], ["O", 0.9016, 0.6914, 0.3053]]}, "structure_after_r2scan": {"lattice_angstrom": [[11.963, 0.075, -0.423], [0.075, 11.692, 0.329], [-0.423, 0.329, 12.057]], "sites_fractional": [["O", 0.7563, 0.7138, 0.6669], ["O", 0.5632, 0.5686, 0.344], ["O", 0.8421, 0.8371, 0.4975], ["O", 0.4171, 0.7444, 0.3892], ["O", 0.3318, 0.996, 0.7325], ["Be", 0.2865, 0.4676, 0.5892], ["O", 0.5437, 0.5951, 0.7105], ["O", 0.4398, 0.9972, 0.3778], ["O", 0.5969, 0.2054, 0.2425], ["Nb", 0.0806, 0.936, 0.2221], ["O", 0.5872, 0.3172, 0.812], ["Be", 0.2265, 0.7961, 0.5716], ["O", 0.2121, 0.9815, 0.3019], ["O", 0.7872, 0.3112, 0.9362], ["Be", 0.5833, 0.3435, 0.2288], ["O", 0.8104, 0.5238, 0.7335], ["Be", 0.6362, 0.013, 0.6713], ["Nb", 0.6766, 0.1188, 0.1217], ["Be", 0.242, 0.2127, 0.9723], ["Nb", 0.1627, 0.6092, 0.273], ["Be", 0.946, 0.7135, 0.2009], ["O", 0.5228, 0.4861, 0.5246], ["O", 0.2859, 0.2658, 0.3387], ["Be", 0.5094, 0.9197, 0.1346], ["O", 0.9347, 0.8489, 0.7017], ["O", 0.5239, 0.9745, 0.6015], ["O", 0.6201, 0.9822, 0.8093], ["O", 0.8673, 0.4653, 0.1938], ["O", 0.9599, 0.8307, 0.1376], ["O", 0.7037, 0.0179, 0.4077], ["O", 0.0042, 0.0677, 0.1955], ["Be", 0.1598, 0.3493, 0.6146], ["O", 0.6987, 0.3369, 0.5506], ["O", 0.1594, 0.4833, 0.6455], ["O", 0.6891, 0.3924, 0.3174], ["O", 0.8104, 0.1789, 0.1723], ["Nb", 0.9362, 0.9462, 0.8107], ["Nb", 0.677, 0.6301, 0.7768], ["Nb", 0.1896, 0.9515, 0.9377], ["O", 0.0929, 0.0171, 0.8006], ["Nb", 0.9971, 0.4459, 0.1254], ["O", 0.2881, 0.3042, 0.883], ["O", 0.332, 0.1439, 0.5307], ["O", 0.2727, 0.2547, 0.096], ["O", 0.4435, 0.1787, 0.7924], ["Nb", 0.6599, 0.8972, 0.9319], ["O", 0.0323, 0.8823, 0.9385], ["Be", 0.3591, 0.0836, 0.8193], ["Nb", 0.3747, 0.0015, 0.5879], ["O", 0.2484, 0.3557, 0.5302], ["O", 0.4541, 0.3763, 0.2152], ["O", 0.1702, 0.9432, 0.0878], ["O", 0.5406, 0.8853, 0.0199], ["Nb", 0.9567, 0.7498, 0.4395], ["Be", 0.751, 0.4214, 0.2128], ["O", 0.7076, 0.5111, 0.9038], ["Nb", 0.1023, 0.6334, 0.6578], ["Nb", 0.0408, 0.19, 0.7946], ["Be", 0.6347, 0.2257, 0.5657], ["O", 0.1588, 0.4531, 0.1853], ["O", 0.1069, 0.7571, 0.535], ["O", 0.3837, 0.435, 0.6938], ["Nb", 0.6667, 0.4626, 0.4562], ["Nb", 0.3033, 0.3477, 0.2104], ["O", 0.2071, 0.7619, 0.2642], ["Nb", 0.6309, 0.373, 0.9656], ["O", 0.0194, 0.8704, 0.3557], ["O", 0.9519, 0.6358, 0.5889], ["O", 0.6575, 0.3967, 0.1201], ["Nb", 0.4291, 0.5866, 0.405], ["Be", 0.4592, 0.5295, 0.6284], ["O", 0.117, 0.2438, 0.6763], ["O", 0.0294, 0.6196, 0.1677], ["Be", 0.2072, 0.7384, 0.8085], ["O", 0.3478, 0.5783, 0.5443], ["O", 0.7432, 0.9481, 0.628], ["O", 0.9536, 0.3339, 0.7873], ["Be", 0.2914, 0.255, 0.4683], ["Be", 0.9366, 0.8543, 0.0133], ["Nb", 0.3416, 0.8827, 0.3229], ["Be", 0.8138, 0.832, 0.6352], ["Be", 0.5707, 0.196, 0.7635], ["Be", 0.7594, 0.9451, 0.5035], ["O", 0.402, 0.8839, 0.19], ["O", 0.5854, 0.0037, 0.1989], ["O", 0.9978, 0.2911, 0.1356], ["O", 0.5583, 0.1947, 0.4613], ["Be", 0.8265, 0.6041, 0.6185], ["O", 0.2918, 0.0795, 0.9278], ["O", 0.2412, 0.7328, 0.6885], ["Nb", 0.8612, 0.4241, 0.8618], ["O", 0.961, 0.486, 0.9711], ["O", 0.6339, 0.1511, 0.6717], ["O", 0.2966, 0.8821, 0.51], ["O", 0.1082, 0.1964, 0.9331], ["Be", 0.9371, 0.1799, 0.1673], ["O", 0.9001, 0.1036, 0.7827], ["O", 0.0885, 0.6006, 0.3943], ["O", 0.7672, 0.5646, 0.5062], ["O", 0.481, 0.4297, 0.9424], ["Nb", 0.572, 0.0892, 0.3587], ["O", 0.6577, 0.7418, 0.8763], ["O", 0.8365, 0.875, 0.9201], ["Nb", 0.4163, 0.3427, 0.8227], ["O", 0.5984, 0.212, 0.0118], ["O", 0.729, 0.0047, 0.0348], ["O", 0.3127, 0.5298, 0.3068], ["O", 0.1002, 0.6578, 0.8058], ["O", 0.2491, 0.8181, 0.8983], ["O", 0.8905, 0.6974, 0.3117]]}, "run_times": ["r²SCAN and HSE06 on the channel's crystal in our DFT code (8 atoms): 26 s on 16 vCPUs (Intel Xeon).", "melt and quench of the insulator on the channel with PET-MAD, 10 runs (225 atoms): 705 to 1,757 s each on 16 vCPUs (AMD EPYC, Intel Xeon).", "r²SCAN relaxation of the stack in our DFT code, 10 runs (225 atoms): 147 to 414 s each on 16 vCPUs (AMD EPYC, Intel Xeon).", "melt, quench and vibrations of the glass with PET-MAD, on its energy's gradient, 6 runs (110 atoms): 6,662 to 7,071 s each on 4 vCPUs (AMD EPYC).", "r²SCAN relaxation of the glass in our DFT code, 6 runs (110 atoms): 147 to 1,696 s each on 16 vCPUs (AMD EPYC, Intel Xeon).", "levels of the glass in our DFT code, once with HSE06 and twice with dielectric-dependent PBE0, 6 runs (110 atoms): 192 to 618 s each on 16 vCPUs (AMD EPYC)."]}